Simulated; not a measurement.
{"fragment": "O", "formula": "O", "covered_by": "chd*, 2 in the cell, or 1.3 a nm²", "abbreviations": {"chd": "1,3-cyclohexadiene, C6H8"}, "face": "Ru(0001)", "about": "Part of a network of reactions for the thermal atomic layer deposition of Ru on itself. The slab was cut from the crystal at rev-vdW-DF2's lattice (a = 2.711, c = 4.276 Å), and is 6.4 Å thick, with its lowest 50% of atoms held. In rev-vdW-DF2's tests of this slab with Cl, CO and an adatom, a finer k-mesh than the energies' moved an energy of adsorption by up to 0.01 eV (0.5%), a wider cell (where the site was the same) by 0.01 eV (0.6%), and more held layers by 0.07 eV (3.3%), where the percentages are of those energies' mean size.", "method": "Plane-wave PAW DFT in our DFT code. rev-vdW-DF2 made the structures and vibrations, from starts that learned potentials proposed, and r²SCAN+rVV10, optB88-vdW and RPBE are single points on those structures. optB88-vdW is close kin to rev-vdW-DF2, so their agreement shows little. RPBE has no dispersion, so it binds large fragments too weakly, to the slab and to each other. A star marks what is adsorbed. Energies are electronic, with no zero-point energy unless they say so. PET-MAD ran with D3 dispersion. The slab is Ru100, with its lowest 50 atoms held, in a cell of 1.59 nm² by 22.5 Å, with a dipole correction. Its k-mesh is 2×2 shifted for structures and 3×3 shifted for energies, which are extrapolated from a Gaussian smearing of 0.2 eV. Each energy had a search for lower electronic states. rev-vdW-DF2's also tested for a magnet, and the other methods have spin only where it found one. In a bond or a structure the slab's atoms are marked (s) and the layer's (l), and z is from the slab's highest atom under the layer alone. Atoms count as bonded within 1.22 times the sum of their covalent radii plus 0.1 Å, and hollows of different stacking aren't told apart. Wavenumbers are with the slab held still, so by the reduced mass the stretch of a bond to one of its atoms is too low, by up to about half where that atom is much the lighter. The layer is held still too, so the stretch of a heavy atom's bond to one of its light atoms can be several times too low. The layer's copies are spectators, and whatever the equation names is added to them. Every structure has that same count, which stay whole on the slab but are arranged anew, and its energy is taken against the layer alone, as its own search arranged it, which needn't be the lowest way. What is added can squeeze the spectators into the rest of a small cell, which can cost more than on a wide face at this coverage. Only a metal atom that is added, bare or in a complex, may bond to spectators, and not if one of its ligands is their like. Any other bond to one counts as another species, and so as another step. Whether such a layer would form, or last at a process's temperature, isn't tested here.", "the_layer_alone_in_rev-vdW-DF2": {"copies_by_their_bonds": {"C to 1 Ru (×3); C to 2 Ru; H to 1 Ru": 2}}, "known_errors": ["Against 9 binding energies of H, O and small molecules on Ru, Rh and Ir, derived from measurements, the mean absolute error was 0.33 eV (29% of the mean size) in rev-vdW-DF2, 0.49 (43%) in r²SCAN+rVV10, 0.33 (29%) in optB88-vdW and 0.29 (25%) in RPBE. In rev-vdW-DF2, all of them were too strong. RPBE's error is mostly that of NH₃ and two alkanes, which it binds too weakly or not at all. In rev-vdW-DF2, 7 differences between them of over 0.2 eV (0.61 on average) were 25% off, and 100% had the right sign. So rev-vdW-DF2 missed our pass mark (0.2 eV and 25%, with differences under 50% off and 85% right in sign). Trends between faces are barely tested. No measured case had a halogen, a precursor or a large ligand, or was on Mo or a compound.", "That check is of clean faces. Among spectators only two values were checked, water's binding among O on Ru and CO's barrier to burning among O on Rh (with 0.44 of a layer, against the measured 0.5), and the mean absolute error was 0.18 eV (20% of the mean size) in rev-vdW-DF2, 0.33 (37%) in r²SCAN+rVV10, 0.18 (21%) in optB88-vdW and 0.27 (30%) in RPBE. These are too few for a pass.", "A lower arrangement may exist. A fragment that is no step's reactant has seldom had such a start.", "Of 161 random states and tops on covered faces, a search twice as long from another seed found one lower by over 0.1 eV for 29 (18%), by 1.12 eV at most, and only a higher one for 25. It found one for 1 of the 2 that had none.", "In 14 random cases with no spin in the narrower cells, VASP's r²SCAN+rVV10 gave the saddles' heights over their two ends within 0.008 eV of this program's on average (1.0% of their mean size), and 0.04 eV at worst."], "search": "The learned potential PET-MAD relaxed 56 starts, and then 32 changes to the lowest. Another learned potential relaxed the lowest again. DFT relaxed 4 of the proposed structures.", "reaction": "H2O(g) → O* + H2(g)", "its_energy_eV": {"covered": {"rev-vdW-DF2": -0.62, "r²SCAN+rVV10": -0.7, "optB88-vdW": -0.67, "RPBE": -0.19, "range": "0.51 eV, 94% of their mean size (0.08 eV without RPBE)", "signs": "agree"}, "clean": {"rev-vdW-DF2": -0.63, "r²SCAN+rVV10": -0.72, "optB88-vdW": -0.68, "RPBE": -0.18}}, "rise_from_the_clean_face_eV": {"rev-vdW-DF2": 0.01, "r²SCAN+rVV10": 0.02, "optB88-vdW": 0.01, "RPBE": -0.01, "range": "0.03 eV, of values near zero (0.01 eV without RPBE)", "signs": "too near zero to tell"}, "in_rev-vdW-DF2": {"bonded": "O to 3 Ru", "bonded_on_the_clean_face": "O to 3 Ru", "bonds_to_the_slab_Å": {"O1–Ru(s)": [2.0, 2.0, 2.0]}, "bader_charge_e": -0.88, "work_function_eV": {"the_layer_alone": 4.05, "with_it": 4.03}, "wavenumbers_cm-1": "381 385 466", "to_the_nearest_spectators_Å": ["O1–H(l) 4.40", "O1–H(l) 4.66"], "structure_Å": "O1 0.00 0.00 1.07; Ru(s) -1.43 -0.82 -0.05; Ru(s) 1.43 -0.83 -0.05; Ru(s) -0.01 1.65 -0.05; H(l) -3.49 1.98 2.86; H(l) 1.73 4.21 2.04"}, "notes": ["Some of the clean face's values are from a cell of another width."], "run_times": ["a search for a fragment's layers with the learned potential PET-MAD (226 atoms): 4,389 s on 16 vCPUs (AMD EPYC).", "anneals by molecular dynamics, and relaxations with a learned potential, and not DFT (128 atoms): 90 s on one shared H100.", "relaxations with a learned potential, and not DFT, 2 runs (128 to 129 atoms): 2 s each on one shared H100.", "rev-vdW-DF2 relaxation of a slab in our DFT code, 9 runs (128 to 129 atoms): 219 to 638 s each on 16 vCPUs (AMD EPYC, Intel Xeon).", "rev-vdW-DF2 single point on a slab in our DFT code, with a search for lower electronic states, 4 runs (128 to 129 atoms): 69 to 1,173 s each on 16 vCPUs (AMD EPYC).", "a search for a fragment's poses with the learned potential PET-MAD (101 atoms): 40 s on 16 vCPUs (AMD EPYC).", "a search for a fragment's poses among spectators with the learned potential PET-MAD (129 atoms): 218 s on 16 vCPUs (AMD EPYC).", "r²SCAN+rVV10 single point on a slab in our DFT code, with a search for lower electronic states, 2 runs (128 to 129 atoms): 385 to 467 s each on 16 vCPUs (AMD EPYC, Intel Xeon).", "optB88-vdW single point on a slab in our DFT code, with a search for lower electronic states, 2 runs (128 to 129 atoms): 107 s each on 16 vCPUs (AMD EPYC).", "RPBE single point on a slab in our DFT code, with a search for lower electronic states, 2 runs (128 to 129 atoms): 175 to 195 s each on 16 vCPUs (Intel Xeon).", "rev-vdW-DF2 force constants of an adsorbate by finite differences in our DFT code (129 atoms): 346 s on 16 vCPUs (Intel Xeon)."]}